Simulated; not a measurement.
{"formula": "ThTe3", "space_group": "Cmcm", "property": "effective masses", "method": {"name": "r²SCAN+rVV10 without spin–orbit coupling or phonons, as the bare bands' conductivity masses, averaged over each edge's carriers at 300 K", "program": "The DFT code and BoltzTraP2 26.3.1", "known_error": "We have no test on the bands of thorium, whose masses depend strongly on the functional."}, "notes": ["The layers lie in the ac plane.", "A carrier's mass is the harmonic mean over directions.", "The distance to the next band is the least at one k-point, among the states within 0.1 eV of the edge.", "In reality an actinide's 5f bands are much changed by spin–orbit coupling and by correlation, which are left out, so the figures for any edge that is made of them are only a rough guide.", "Coordinates of k are in the reciprocal axes of the conventional cell."], "caution": "Some of these results are doubtful; see the notes after them.", "values": {"electron_mass_mₑ": 0.33, "electron_masses_by_direction_mₑ": {"along a": 0.11, "along b": 5.3, "along c": 6.0}, "electron_mass_within_layers_mₑ": 0.22, "electron_density_of_states_mass_mₑ": 1.5, "effective_density_of_conduction_states_at_300_K_per_cm3": 4.6e+19, "conduction_bottom_at": "near k = (0.49, 0, 0)", "distance_to_the_next_conduction_band_eV": 0.23, "hole_mass_mₑ": 1.3, "hole_masses_by_direction_mₑ": {"along c": 0.93, "along a": 1.4, "along b": 2.0}, "hole_mass_within_layers_mₑ": 1.1, "hole_density_of_states_mass_mₑ": 1.2, "effective_density_of_valence_states_at_300_K_per_cm3": 3.4e+19, "valence_top_at": "Γ", "distance_to_the_next_valence_band_eV": 0.25}, "structure": {"cell": {"a": 6.223, "b": 21.255, "c": 4.411}, "sites": [["Th", "4c", 0, 0.1723, 0.25], ["Te", "4c", 0, 0.7187, 0.25], ["Te", "8g", 0.2221, 0.9152, 0.25]], "relaxed_in": "r²SCAN+rVV10", "starting_structure": "a calculated one from the Alexandria database"}, "ground_state": {"method": "r²SCAN+rVV10", "program": "dft", "energy_above_hull_meV_per_atom": 9, "magnetic_order": "none"}, "notes_on_the_results": {"notes": ["The gap of these bands, 0.37 eV, is well under HSE06's with spin–orbit coupling, 0.70, so a light band's mass is probably too light.", "The remaining notes are on the crystal's structure and ground state.", "The crystal lies 9 meV per atom above another structure of this formula, one from the Materials Project in space group P2_1/m.", "In r²SCAN+rVV10, a gap as narrow as this crystal's is often half the real one, or less."]}, "run_times": {"this_property": ["r²SCAN+rVV10 single point with band energies (8 atoms, 80 k-points, bands at 47 k-points): 25 s on 4 vCPUs (Intel Xeon).", "r²SCAN+rVV10 single point with band energies, 5 runs (8 atoms, 80 k-points): from 11 s (bands at 259 k-points) to 33 s (bands at 320 k-points) on 16 vCPUs (Intel Xeon), summing to 1.7 min.", "BoltzTraP2, band interpolation and Boltzmann transport (8 atoms, 4 bands, 701 irreducible k-points): 16 s on 4 vCPUs (AMD EPYC).", "Together these used 29 vCPU-minutes."]}}